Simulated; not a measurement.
{"material": "amorphous SiO₂/largely crystalline HfO₂ with an oxide layer of 75% Sm and 25% Zr", "family": "dipole layers between amorphous silica and largely crystalline hafnia", "design": {"dopant": "Zr", "codopant": "Sm", "share": 75}, "added_cations_1e14_per_cm2": {"Sm": 5.44, "Zr": 1.81}, "method": "Learned potentials made this structure. NEP89 quenched the two films, and PET-MAD relaxed them, and then, with every mass set to 25 u, melted the middle of the stack at 5000 K, held it at 3200 K for 4.5 ps, cooled it to 1400 K in 9 ps and then to 100 K, and relaxed it. r²SCAN in our DFT code at 500 eV (PAW, Γ point, dipole correction) then relaxed it for up to 12 steps, towards 0.12 eV/Å. Atoms tagged 0 stayed where the potentials put them, and those tagged 2 moved as one body. The undoped stacks' and crystalline oxides' values were calculated beforehand in our DFT code, with the same PAW files. A threshold shift is the vacuum step of a blank, which is the same stack with a layer of HfO₂, less this stack's. The learned potential is poor for open 4f shells, so it melted Y in place of Sm, and only the DFT relaxation tells the two apart. There Sm is trivalent, with its 4f electrons held in the core, so their levels are left out of the gap.", "check_against_measurements": "This method missed its check: for six elements, differences between mean shifts were 0.32 V off, where 0.25 was allowed and predicting no change gives 0.44. That supports a large change's direction, and not its size. The other quantities are unchecked. No measured shift was compared for Sm. No measured shift was compared for Zr.", "limits": "There is no silicon channel, gate metal or fixed charge, and the layer was put at the interface by hand. The potentials have no explicit long-range electrostatics. PET-MAD's energies favour large dipoles more than r²SCAN's do, so it probably exaggerates differences between layers. The slab's free faces can set its gap. The melt's height is fixed by an assumed volume for each oxide, which the added thickness mostly repeats.", "note": "This is one small glass. Its step scatters from glass to glass by 0.6 to 1.2 V, depending on the layer, so only the mean of many is a prediction. A state's shares are as our DFT code divides it among the atoms, and another division would give other shares.", "caution": "Some of these results are doubtful; see the notes after them.", "zero_of_the_shifts": "The blank only adds HfO₂ to HfO₂, which should shift nothing, yet its vacuum step lies 0.26 ± 0.05 V from that of the stack with no layer, for an unknown cause. So the zero of these shifts is unsure by about that much, and those from the blank were mostly more negative than the measured ones.", "threshold_shift_of_all_cells_V": {"mean": -0.406, "standard_error": 0.067, "cells": 128, "mean_from_the_stack_with_no_layer": -0.142}, "r2SCAN": {"vacuum_step_hafnia_less_silica_eV": -1.917, "slab_gap_eV": 4.021, "highest_filled_state_shares": {"O": 0.94, "Si": 0.01, "Hf": 0.02, "Sm": 0.02, "Zr": 0.0}, "lowest_empty_state_shares": {"O": 0.39, "Si": 0.0, "Hf": 0.6, "Sm": 0.0, "Zr": 0.0}, "threshold_shift_V": 0.011, "largest_force_left_eV_per_angstrom": 0.098, "dopants": {"Sm": {"effective_coordination_number": 5.36, "oxygen_bond_angstrom": 2.34, "share_of_its_oxygens_on_Si": 0.58, "share_of_its_oxygens_on_Hf": 0.35}, "Zr": {"effective_coordination_number": 4.28, "oxygen_bond_angstrom": 1.996, "share_of_its_oxygens_on_Si": 0.22, "share_of_its_oxygens_on_Hf": 0.33}}, "Si_O_Si_bridges": 41, "oxygens_on_one_Si": 14, "O_O_bonds": 0}, "structure_from_the_learned_potentials": {"cell_angstrom": [10.5, 10.5, 30.0], "elements": "O O O O O Si O Si O O O O Si O Si O Si O Si O O O O Si O Si Si Si O Si O O O Si O Si Si O Si Si O O Si O O Si O Si O O O O O O O Si Si O O O O Si O O O O O O Si O O Si O Hf O O O O Hf Hf O O Hf O O Hf O O Hf O Hf O O O O O Hf O Hf O O O O O O O Hf O O O Hf Hf Hf O O Hf O Hf Hf O O O Hf Hf Hf O O O O O O Hf Hf Hf O O Hf O O O O O O Hf O Sm Zr O O O O O O O Sm O Sm O Sm Zr Sm Sm O O O", "tags": "000101110101011001100000000101101110000000101101110011000101111110111101122221211211221121212222121122221221211221121212221111222112111211111212111111111111111111111", "positions_angstrom": [[1.98, 3.914, 8.239], [7.871, 2.614, 8.357], [5.545, 5.747, 6.861], [3.677, 8.182, 12.85], [4.013, 0.08, 6.281], [3.233, 3.216, 12.248], [3.575, 2.86, 10.707], [1.708, 5.909, 11.45], [9.98, 6.447, 5.479], [10.284, 6.367, 15.685], [4.756, 4.007, 8.629], [6.813, 8.869, 14.131], [0.583, 4.335, 8.969], [8.469, 1.445, 10.629], [3.593, 8.224, 11.27], [0.914, 9.46, 9.218], [7.845, 2.907, 6.742], [10.076, 3.326, 13.133], [2.013, 0.012, 9.835], [8.814, 4.104, 6.221], [8.344, 1.584, 5.906], [6.611, 7.559, 8.538], [1.002, 4.284, 5.825], [5.262, 9.753, 6.897], [1.362, 9.98, 6.705], [8.335, 0.04, 6.429], [10.143, 5.045, 6.32], [8.708, 5.761, 15.361], [5.351, 8.254, 6.274], [5.867, 4.198, 12.69], [2.245, 2.313, 13.108], [2.798, 0.661, 8.532], [0.803, 6.403, 12.658], [6.959, 0.756, 10.778], [5.864, 0.333, 17.408], [9.176, 7.733, 6.118], [5.084, 4.227, 7.059], [10.095, 8.07, 7.414], [2.203, 3.553, 6.651], [0.196, 9.522, 7.77], [6.27, 3.27, 6.491], [4.989, 9.603, 8.484], [7.4, 10.358, 13.697], [9.394, 0.018, 7.684], [7.269, 3.414, 13.089], [5.024, 3.223, 10.045], [2.123, 1.965, 6.346], [0.009, 7.643, 16.783], [6.999, 9.814, 10.041], [5.752, 4.282, 11.052], [6.756, 10.362, 6.768], [8.835, 9.25, 5.5], [0.931, 0.635, 14.49], [6.696, 0.46, 12.344], [10.26, 2.956, 9.141], [2.582, 0.539, 6.933], [6.294, 7.138, 6.991], [3.055, 9.635, 10.708], [7.734, 7.048, 6.31], [5.095, 8.028, 10.637], [8.659, 3.986, 10.979], [8.72, 4.056, 12.681], [9.565, 8.911, 16.329], [5.832, 5.597, 13.416], [1.221, 1.006, 10.781], [10.331, 5.324, 7.922], [5.899, 1.823, 10.122], [0.869, 5.095, 10.338], [8.764, 2.812, 9.762], [7.788, 6.869, 16.134], [3.7, 4.014, 6.243], [5.934, 8.725, 9.462], [6.943, 2.304, 18.764], [1.765, 7.351, 22.993], [5.263, 0.668, 24.521], [0.015, 0.981, 22.694], [5.262, 3.475, 24.459], [1.684, 4.788, 20.27], [8.766, 2.1, 22.988], [5.172, 0.96, 19.143], [1.398, 0.73, 17.086], [1.763, 0.668, 24.516], [3.376, 3.733, 20.321], [5.162, 4.84, 20.672], [5.266, 8.728, 24.467], [5.266, 7.352, 22.997], [5.069, 7.945, 16.414], [10.281, 10.273, 19.17], [3.516, 10.016, 24.092], [1.747, 7.563, 20.843], [0.016, 10.018, 24.09], [7.608, 10.264, 19.495], [3.514, 0.982, 22.701], [8.765, 5.915, 24.518], [5.26, 5.914, 24.52], [7.019, 8.76, 22.516], [1.684, 1.002, 19.134], [0.014, 6.234, 22.699], [8.84, 1.25, 19.03], [5.236, 7.494, 20.881], [1.763, 5.914, 24.514], [3.514, 6.235, 22.698], [1.761, 3.475, 24.453], [7.014, 6.236, 22.705], [6.949, 0.67, 15.036], [3.508, 3.504, 22.503], [0.012, 4.764, 24.083], [5.359, 2.303, 20.813], [0.014, 8.755, 22.512], [6.912, 7.43, 18.78], [0.058, 3.752, 20.419], [3.511, 4.765, 24.085], [5.263, 2.1, 22.992], [8.855, 4.786, 19.753], [3.737, 4.914, 18.506], [7.016, 10.018, 24.097], [8.678, 2.371, 20.82], [1.763, 2.1, 22.985], [6.954, 8.704, 20.422], [1.768, 8.726, 24.462], [8.763, 3.476, 24.457], [0.01, 3.506, 22.5], [3.387, 8.902, 16.996], [5.123, 6.251, 19.208], [0.147, 8.646, 20.378], [3.468, 2.198, 18.941], [7.013, 3.509, 22.506], [7.015, 0.985, 22.707], [8.766, 8.727, 24.47], [0.1, 2.419, 18.933], [1.547, 8.083, 16.788], [7.013, 4.765, 24.09], [6.894, 3.66, 20.306], [3.443, 8.853, 20.377], [8.807, 7.87, 20.862], [8.769, 0.669, 24.518], [8.222, 5.903, 18.128], [1.756, 2.299, 20.874], [3.723, 7.661, 18.781], [8.83, 1.288, 16.989], [1.774, 10.042, 20.57], [3.523, 8.758, 22.511], [3.403, 10.195, 18.642], [8.766, 7.354, 22.998], [8.763, 5.377, 13.78], [1.275, 5.055, 14.239], [10.289, 0.265, 15.993], [2.665, 6.982, 10.728], [1.935, 3.536, 15.885], [6.543, 4.885, 18.547], [4.728, 2.95, 16.075], [3.613, 10.074, 15.508], [8.481, 4.551, 16.459], [9.017, 0.048, 13.642], [2.825, 1.501, 15.186], [4.621, 3.224, 13.124], [4.973, 7.344, 14.222], [5.207, 9.972, 20.476], [6.924, 9.121, 16.363], [3.525, 4.437, 16.525], [6.781, 2.246, 16.423], [0.166, 1.265, 12.566], [3.251, 5.845, 15.168], [2.618, 4.749, 12.286], [9.962, 7.174, 18.265]]}, "structure_after_r2SCAN": {"cell_angstrom": [10.5, 10.5, 30.0], "elements": "O O O O O Si O Si O O O O Si O Si O Si O Si O O O O Si O Si Si Si O Si O O O Si O Si Si O Si Si O O Si O O Si O Si O O O O O O O Si Si O O O O Si O O O O O O Si O O Si O Hf O O O O Hf Hf O O Hf O O Hf O O Hf O Hf O O O O O Hf O Hf O O O O O O O Hf O O O Hf Hf Hf O O Hf O Hf Hf O O O Hf Hf Hf O O O O O O Hf Hf Hf O O Hf O O O O O O Hf O Sm Zr O O O O O O O Sm O Sm O Sm Zr Sm Sm O O O", "tags": "000101110101011001100000000101101110000000101101110011000101111110111101122221211211221121212222121122221221211221121212221111222112111211111212111111111111111111111", "positions_angstrom": [[1.98, 3.914, 8.239], [7.871, 2.614, 8.357], [5.545, 5.747, 6.861], [3.541, 8.064, 12.738], [4.013, 0.08, 6.281], [3.121, 3.228, 12.138], [3.515, 2.795, 10.631], [1.753, 5.974, 11.345], [9.98, 6.447, 5.479], [10.026, 6.23, 15.556], [4.756, 4.007, 8.629], [6.676, 8.841, 14.076], [0.583, 4.335, 8.969], [8.461, 1.457, 10.61], [3.587, 8.206, 11.174], [0.914, 9.46, 9.218], [7.845, 2.907, 6.742], [9.894, 3.309, 13.038], [2.029, 0.005, 9.812], [8.814, 4.104, 6.221], [8.344, 1.584, 5.906], [6.611, 7.559, 8.538], [1.002, 4.284, 5.825], [5.262, 9.753, 6.897], [1.362, 9.98, 6.705], [8.335, 0.04, 6.429], [10.143, 5.045, 6.32], [8.465, 5.678, 15.163], [5.351, 8.254, 6.274], [5.74, 4.053, 12.699], [2.0, 2.5, 13.01], [2.798, 0.661, 8.532], [0.836, 6.484, 12.527], [6.947, 0.747, 10.681], [5.41, 0.35, 17.129], [9.176, 7.733, 6.118], [5.084, 4.227, 7.059], [10.095, 8.07, 7.414], [2.203, 3.553, 6.651], [0.196, 9.522, 7.77], [6.27, 3.27, 6.491], [4.989, 9.603, 8.484], [7.154, 10.351, 13.653], [9.394, 0.018, 7.684], [7.169, 3.277, 13.009], [4.974, 3.191, 10.019], [2.123, 1.965, 6.346], [-0.245, 7.505, 16.635], [7.069, 9.825, 9.923], [5.646, 4.242, 11.074], [6.756, 10.362, 6.768], [8.835, 9.25, 5.5], [0.83, 0.451, 14.238], [6.625, 0.384, 12.208], [10.26, 2.956, 9.141], [2.582, 0.539, 6.933], [6.294, 7.138, 6.991], [3.079, 9.648, 10.678], [7.734, 7.048, 6.31], [5.14, 8.075, 10.654], [8.531, 4.013, 10.879], [8.552, 4.028, 12.557], [9.357, 8.775, 16.14], [5.74, 5.372, 13.552], [1.266, 1.048, 10.713], [10.331, 5.324, 7.922], [5.886, 1.816, 10.05], [0.856, 5.078, 10.337], [8.75, 2.824, 9.722], [7.525, 6.736, 15.963], [3.7, 4.014, 6.243], [5.958, 8.735, 9.444], [6.656, 2.125, 18.56], [1.438, 7.186, 22.728], [4.936, 0.503, 24.256], [-0.312, 0.816, 22.429], [4.934, 3.31, 24.194], [1.332, 4.604, 20.02], [8.439, 1.936, 22.723], [4.797, 0.852, 18.882], [1.132, 0.528, 16.852], [1.436, 0.503, 24.251], [3.051, 3.587, 20.079], [4.894, 4.703, 20.426], [4.939, 8.563, 24.202], [4.939, 7.187, 22.732], [4.88, 7.816, 16.458], [9.946, 10.106, 18.993], [3.189, 9.852, 23.827], [1.438, 7.387, 20.606], [-0.311, 9.854, 23.825], [7.283, 9.943, 18.932], [3.187, 0.818, 22.436], [8.438, 5.751, 24.253], [4.933, 5.75, 24.255], [6.692, 8.595, 22.25], [1.339, 0.822, 18.869], [-0.313, 6.07, 22.434], [8.517, 1.037, 18.756], [4.947, 7.348, 20.625], [1.436, 5.75, 24.249], [3.187, 6.07, 22.433], [1.434, 3.31, 24.188], [6.687, 6.071, 22.44], [6.481, 0.728, 14.818], [3.181, 3.34, 22.238], [-0.315, 4.599, 23.818], [5.006, 2.173, 20.556], [-0.313, 8.59, 22.247], [6.639, 7.225, 18.59], [-0.27, 3.544, 20.152], [3.184, 4.6, 23.82], [4.936, 1.936, 22.726], [8.51, 4.605, 19.527], [3.412, 4.776, 18.366], [6.689, 9.853, 23.832], [8.369, 2.156, 20.57], [1.436, 1.935, 22.72], [6.639, 8.558, 20.152], [1.441, 8.561, 24.197], [8.436, 3.312, 24.192], [-0.318, 3.341, 22.235], [3.123, 8.726, 16.823], [4.825, 6.112, 18.959], [-0.172, 8.419, 20.087], [3.102, 2.072, 18.679], [6.686, 3.344, 22.24], [6.688, 0.821, 22.442], [8.439, 8.562, 24.205], [-0.248, 2.236, 18.644], [1.292, 7.902, 16.672], [6.686, 4.601, 23.824], [6.587, 3.504, 20.056], [3.132, 8.707, 20.143], [8.478, 7.715, 20.621], [8.442, 0.504, 24.253], [7.91, 5.752, 17.907], [1.411, 2.126, 20.614], [3.369, 7.474, 18.605], [8.518, 1.027, 16.735], [1.452, 9.85, 20.301], [3.196, 8.594, 22.246], [3.093, 10.042, 18.428], [8.439, 7.189, 22.733], [8.582, 5.385, 13.56], [1.039, 4.878, 14.029], [10.041, 0.107, 15.656], [2.687, 6.995, 10.516], [1.65, 3.366, 15.769], [6.232, 4.703, 18.228], [4.443, 2.904, 15.908], [3.374, 9.734, 15.232], [8.222, 4.402, 16.185], [8.78, 0.09, 13.789], [2.772, 1.328, 14.998], [4.486, 3.058, 13.048], [4.836, 7.252, 14.206], [4.931, 9.83, 20.199], [6.743, 9.172, 16.401], [3.191, 4.313, 16.402], [6.586, 2.397, 16.181], [-0.03, 1.217, 12.387], [3.012, 5.745, 15.082], [2.693, 4.816, 12.141], [9.676, 7.061, 18.12]]}, "notes_on_the_results": {"known_limit": "Where our DFT code holds a lanthanide's 4f shell in the core, it uses pslibrary's PAW files with an added f projector. That projector was set by agreement with VASP, so a repeat in VASP isn't wholly independent. "}, "run_times": ["melt and quench of 2 cells with the learned potential PET-MAD, 64 runs (165 atoms): 2,221 to 6,675 s each on 4 vCPUs (AMD EPYC, Intel Xeon).", "r²SCAN relaxation in our DFT code, 128 runs (165 atoms): 161 to 1,222 s each on 16 vCPUs (AMD EPYC, Intel Xeon).", "HSE06 single point in our DFT code, 4 runs (165 atoms): 526 to 1,057 s each on 16 vCPUs (AMD EPYC, Intel Xeon)."]}